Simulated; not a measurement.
{"formula": "HfTi3Zn2", "space_group": "P4/mmm", "property": "magnetic ground state among collinear orders", "method": {"name": "r²SCAN", "program": "dft", "known_error": "On metals with no moment on V to Ni or in an f shell in our tests, it told rightly whether a magnet has a net moment or is an antiferromagnet in 4 of 7, gave moments to 7 of 18 that have no magnetic order, and made weak magnets' moments several times too large. Its competing phases and elements may have used any of our builds. Put on one zero, their energies agreed within 0.13 meV per atom in nine of ten, but about one magnetic run in fifty ended in another state."}, "notes": ["The moments are spins alone, and a site's is that within a sphere whose radius is about 0.4 of its atom's shortest bond.", "A label such as Ti1 counts that element's sites, in the structure's order.", "The values with spin–orbit coupling rest on a further run, with no atom moved and the spins started along c. All the others leave it out.", "The polarisation is averaged over about 0.1 eV.", "r²SCAN can give a metal moments that are too large, or that the real one lacks, and can choose the wrong order."], "caution": "Some of these results are doubtful; see the notes after them.", "structure": {"cell": {"a": 3.002, "c": 11.269}, "sites": [["Hf", "1a", 0, 0, 0], ["Ti", "1d", 0.5, 0.5, 0.5], ["Ti", "2h", 0.5, 0.5, 0.1881], ["Zn", "2g", 0, 0, 0.3444]], "relaxed_in": "r²SCAN", "starting_structure": "a calculated one from the Alexandria database"}, "values": {"magnetic_order": "ferromagnetic", "kind_of_order_is_decided_in_this_method": false, "net_moment_μB_per_formula_unit": 0.39, "magnetisation_T": 0.044, "site_moments_μB": {"Hf": 0.04, "Ti1": 0.67, "Ti2": -0.18}, "spin_polarisation_at_fermi_level_percent": 11, "with_spin_orbit": {"sizes_of_spin_moments_μB": {"Ti": {"from": 0.13, "to": 0.69}}, "net_spin_moment_μB_per_formula_unit": 0.56}, "without_it_on_the_same_k_points": {"sizes_of_spin_moments_μB": {"Ti": {"from": 0.17, "to": 0.69}}, "net_spin_moment_μB_per_formula_unit": 0.44}, "list_of_orders": [{"order": "parallel spins", "energy_meV_per_magnetic_atom": 0}, {"order": "spins opposed in half of the Ti1–Ti1 pairs at 3.02 Å and none at 11.09 Å (0.5 μB on Ti)", "energy_meV_per_magnetic_atom": 2.6}, {"order": "spins opposed in half of the Ti1–Ti1 pairs at 3.02 Å and all at 11.09 Å (0.5 μB on Ti)", "energy_meV_per_magnetic_atom": 3.1}, {"order": "spins opposed in none of the Ti1–Ti1 pairs at 3.02 Å and all at 11.09 Å", "energy_meV_per_magnetic_atom": 4.9}]}, "ground_state": {"method": "r²SCAN", "program": "dft", "energy_above_hull_meV_per_atom": 53}, "notes_on_the_results": {"notes": ["By their coarse meshes of k-points, the list's energies can be several meV off.", "Another structure of this formula, one from OQMD in space group P4mm, lies 41 meV per atom below the crystal.", "The magnetic order is undecided, since the lowest states are too close to rank with confidence. One of them has opposed spins and no net moment, and the values are for another.", "This is the lowest state found from 14 collinear starts. The list's distances and energies, per magnetic atom, are from rougher runs with fewer k-points, on one structure close to the final one. With the two compared states relaxed and with the full k-points, the best other state lies 1.8 meV per magnetic atom higher. The atoms that count as magnetic here are 1/3 of the Ti."]}}